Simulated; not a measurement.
{"material": "amorphous SiO₂/largely crystalline HfO₂ with an oxide layer of 50% Nb and 50% Zr", "family": "dipole layers between amorphous silica and largely crystalline hafnia", "design": {"dopant": "Nb", "codopant": "Zr", "share": 50}, "added_cations_1e14_per_cm2": {"Nb": 3.63, "Zr": 3.63}, "method": "Learned potentials made this structure. NEP89 quenched the two films, and PET-MAD relaxed them, and then, with every mass set to 25 u, melted the middle of the stack at 5000 K, held it at 3200 K for 4.5 ps, cooled it to 1400 K in 9 ps and then to 100 K, and relaxed it. r²SCAN at 500 eV (PAW, Γ point, dipole correction) then relaxed it for up to 12 steps, towards 0.12 eV/Å. Atoms tagged 0 stayed where the potentials put them, and those tagged 2 moved as one body. The undoped stacks' and crystalline oxides' values were calculated beforehand in the DFT code, with the same PAW files. A threshold shift is the vacuum step of a blank, which is the same stack with a layer of HfO₂, less this stack's.", "check_against_measurements": "This method missed its check: for six elements, differences between mean shifts were 0.32 V off, where 0.25 was allowed and predicting no change gives 0.44. That supports a large change's direction, and not its size. The other quantities are unchecked. No measured shift was compared for Nb. No measured shift was compared for Zr.", "limits": "There is no silicon channel, gate metal or fixed charge, and the layer was put at the interface by hand. The potentials have no explicit long-range electrostatics. PET-MAD's energies favour large dipoles more than r²SCAN's do, so it probably exaggerates differences between layers. The slab's free faces can set its gap. The melt's height is fixed by an assumed volume for each oxide, which the added thickness mostly repeats.", "note": "This is one small glass. Its step scatters from glass to glass by 0.6 to 1.2 V, depending on the layer, so only the mean of many is a prediction. A state's shares are as the DFT code divides it among the atoms, and another division would give other shares.", "zero_of_the_shifts": "The blank only adds HfO₂ to HfO₂, which should shift nothing, yet its vacuum step lies 0.26 ± 0.05 V from that of the stack with no layer, for an unknown cause. So the zero of these shifts is unsure by about that much, and those from the blank were mostly more negative than the measured ones. This layer's mean shift is negative from the blank and positive from the stack with no layer, so the calculation doesn't show which way it moves a threshold.", "threshold_shift_of_all_cells_V": {"mean": -0.132, "standard_error": 0.067, "cells": 126, "mean_from_the_stack_with_no_layer": 0.133}, "r2SCAN": {"vacuum_step_hafnia_less_silica_eV": -1.044, "slab_gap_eV": 3.128, "highest_filled_state_shares": {"O": 0.96, "Si": 0.0, "Hf": 0.04, "Nb": 0.0, "Zr": 0.0}, "lowest_empty_state_shares": {"O": 0.31, "Si": 0.0, "Hf": 0.03, "Nb": 0.6, "Zr": 0.05}, "threshold_shift_V": -0.78, "largest_force_left_eV_per_angstrom": 0.084, "dopants": {"Nb": {"effective_coordination_number": 4.67, "oxygen_bond_angstrom": 1.925, "share_of_its_oxygens_on_Si": 0.21, "share_of_its_oxygens_on_Hf": 0.42}, "Zr": {"effective_coordination_number": 5.31, "oxygen_bond_angstrom": 2.083, "share_of_its_oxygens_on_Si": 0.15, "share_of_its_oxygens_on_Hf": 0.6}}, "Si_O_Si_bridges": 44, "oxygens_on_one_Si": 8, "O_O_bonds": 0}, "structure_from_the_learned_potentials": {"cell_angstrom": [10.5, 10.5, 30.0], "elements": "O Si O O O O O O Si Si O O O Si O O O Si O O Si O O O Si Si O Si Si Si Si O O O O O O Si Si O Si O Si O O O O O Si Si O O O Si O O O Si O O Si O Si O O Si Si O O O O O Hf O O O Hf O O O O O O O O O Hf O Hf O O O O O O O Hf O O O O O Hf O Hf O O O Hf O Hf Hf Hf O O O Hf O Hf Hf O O O Hf Hf O Hf O Hf O O Hf O O O Hf O Hf Hf Hf O Hf O O O Nb O O O Zr O Zr Nb O Nb O O O Zr O O O O O O O O O Nb Zr", "tags": "11000011000111110101000110110001100010001001010111000100100101010110100021211122221122221212212211122111121222221212111121122122212211111212211111111111111111111111111111", "positions_angstrom": [[1.101, 6.803, 14.455], [0.634, 1.285, 9.47], [7.84, 9.416, 5.962], [8.157, 5.403, 7.751], [1.144, 0.239, 6.208], [3.814, 4.537, 5.949], [5.493, 7.016, 12.483], [7.007, 0.792, 9.848], [5.002, 1.686, 6.484], [2.759, 5.348, 6.912], [5.724, 2.92, 5.738], [4.974, 1.574, 12.779], [4.527, 0.282, 10.248], [3.951, 1.055, 11.566], [9.614, 4.591, 13.035], [1.745, 2.385, 17.351], [7.448, 3.324, 9.259], [9.046, 5.376, 11.711], [1.737, 1.59, 8.33], [2.92, 8.87, 14.74], [8.158, 5.497, 6.123], [0.932, 2.723, 6.01], [3.029, 6.828, 6.33], [9.312, 4.94, 10.16], [9.342, 8.384, 12.046], [9.995, 9.21, 9.014], [9.614, 8.784, 10.511], [1.418, 1.993, 11.5], [6.322, 9.556, 6.528], [4.019, 7.942, 6.946], [8.679, 4.283, 8.801], [5.25, 5.617, 10.297], [9.742, 6.812, 12.05], [1.177, 5.092, 6.81], [6.14, 9.698, 8.146], [0.122, 8.522, 5.966], [0.898, 2.27, 12.972], [4.744, 5.787, 8.808], [5.435, 4.437, 6.193], [9.903, 0.354, 9.064], [5.839, 5.602, 11.806], [5.652, 0.36, 5.867], [0.051, 3.935, 6.588], [7.266, 2.751, 13.3], [9.838, 3.474, 7.983], [5.672, 2.755, 10.781], [8.956, 8.503, 8.002], [1.297, 0.513, 10.776], [1.217, 2.327, 14.547], [6.333, 2.205, 9.395], [4.578, 7.365, 8.382], [5.369, 8.294, 6.114], [9.338, 4.465, 5.634], [6.188, 8.461, 12.279], [8.583, 6.984, 5.723], [2.973, 9.179, 6.855], [0.431, 2.667, 10.366], [1.333, 9.26, 6.812], [5.412, 1.902, 8.029], [2.99, 2.346, 11.304], [9.041, 8.372, 6.38], [6.144, 8.832, 10.69], [1.845, 1.586, 6.711], [7.439, 5.471, 11.773], [5.596, 4.886, 7.755], [5.906, 2.868, 12.428], [5.931, 10.082, 9.704], [3.397, 1.702, 6.301], [10.034, 9.238, 13.213], [3.217, 5.222, 8.494], [0.969, 8.95, 8.369], [6.674, 5.241, 5.494], [6.456, 7.69, 24.08], [2.632, 9.469, 17.1], [10.412, 5.951, 24.453], [9.53, 3.638, 18.483], [7.921, 9.438, 19.065], [9.191, 2.453, 20.782], [2.354, 9.448, 24.5], [5.159, 9.439, 24.449], [2.673, 4.192, 22.676], [10.454, 4.203, 22.49], [1.248, 9.426, 20.735], [6.495, 2.29, 20.344], [2.355, 5.942, 24.494], [7.929, 0.693, 22.689], [6.455, 0.691, 24.076], [7.601, 9.444, 24.506], [0.01, 3.997, 20.329], [10.46, 0.694, 22.493], [9.746, 5.882, 20.68], [10.405, 2.455, 24.444], [2.679, 0.692, 22.685], [1.324, 7.782, 18.686], [5.21, 7.684, 22.491], [7.932, 7.697, 22.695], [2.614, 9.378, 19.217], [4.038, 2.504, 20.886], [1.073, 0.252, 18.662], [5.202, 4.189, 22.483], [2.349, 2.447, 24.495], [9.232, 9.394, 20.766], [5.235, 0.693, 20.344], [6.506, 9.549, 20.525], [2.817, 2.698, 19.135], [10.462, 7.708, 22.5], [4.194, 5.954, 20.876], [7.926, 4.198, 22.683], [3.793, 5.942, 22.967], [7.596, 2.444, 24.495], [9.044, 5.947, 22.979], [1.205, 4.196, 24.073], [5.424, 4.256, 20.322], [5.208, 0.686, 22.488], [9.042, 0.674, 18.922], [5.158, 5.935, 24.445], [5.298, 7.681, 20.423], [6.468, 0.533, 18.364], [0.022, 7.776, 20.245], [0.518, 4.025, 17.118], [5.154, 2.442, 24.442], [9.035, 7.686, 18.85], [4.082, 7.89, 18.774], [1.211, 7.697, 24.083], [1.206, 0.696, 24.078], [6.505, 7.892, 18.657], [3.795, 9.443, 22.972], [7.601, 5.94, 24.504], [9.039, 2.448, 22.97], [4.25, 3.978, 18.784], [10.411, 9.455, 24.464], [3.789, 2.443, 22.965], [1.265, 2.326, 20.476], [0.405, 5.975, 16.65], [3.499, 6.712, 16.409], [8.441, 2.462, 14.921], [8.89, 7.052, 14.918], [6.451, 4.192, 24.071], [0.038, 0.649, 20.371], [9.048, 9.448, 22.984], [2.68, 7.695, 22.688], [7.857, 2.366, 18.858], [2.362, 1.21, 14.945], [1.439, 4.42, 18.947], [0.231, 9.256, 16.037], [5.073, 7.42, 17.128], [7.02, 4.216, 18.862], [5.281, 4.359, 12.677], [7.513, 2.123, 16.668], [1.337, 0.41, 16.697], [9.269, 4.15, 15.713], [9.058, 9.105, 14.997], [3.916, 10.217, 14.209], [10.362, 1.643, 15.285], [6.607, 0.252, 16.403], [6.394, 6.104, 16.977], [3.986, 9.398, 20.849], [7.993, 9.418, 16.887], [1.724, 7.634, 16.336], [1.283, 3.845, 15.092], [5.544, 8.934, 16.213], [5.448, 9.423, 13.322], [3.125, 0.004, 12.503], [3.683, 0.768, 19.013], [6.671, 6.096, 20.386], [7.868, 0.368, 14.841], [5.052, 0.77, 15.504], [7.781, 8.471, 12.6], [10.155, 5.721, 14.638], [7.634, 6.131, 18.618]]}, "structure_after_r2SCAN": {"cell_angstrom": [10.5, 10.5, 30.0], "elements": "O Si O O O O O O Si Si O O O Si O O O Si O O Si O O O Si Si O Si Si Si Si O O O O O O Si Si O Si O Si O O O O O Si Si O O O Si O O O Si O O Si O Si O O Si Si O O O O O Hf O O O Hf O O O O O O O O O Hf O Hf O O O O O O O Hf O O O O O Hf O Hf O O O Hf O Hf Hf Hf O O O Hf O Hf Hf O O O Hf Hf O Hf O Hf O O Hf O O O Hf O Hf Hf Hf O Hf O O O Nb O O O Zr O Zr Nb O Nb O O O Zr O O O O O O O O O Nb Zr", "tags": "11000011000111110101000110110001100010001001010111000100100101010110100021211122221122221212212211122111121222221212111121122122212211111212211111111111111111111111111111", "positions_angstrom": [[1.082, 6.314, 14.363], [0.653, 1.248, 9.46], [7.84, 9.416, 5.962], [8.157, 5.403, 7.751], [1.144, 0.239, 6.208], [3.814, 4.537, 5.949], [5.591, 6.89, 12.452], [7.054, 0.767, 9.82], [5.002, 1.686, 6.484], [2.759, 5.348, 6.912], [5.724, 2.92, 5.738], [4.982, 1.45, 12.794], [4.581, 0.208, 10.26], [3.971, 0.916, 11.601], [9.687, 4.39, 12.884], [1.698, 1.801, 17.245], [7.448, 3.324, 9.259], [9.098, 5.265, 11.643], [1.737, 1.59, 8.33], [2.896, 8.414, 14.524], [8.158, 5.497, 6.123], [0.932, 2.723, 6.01], [3.029, 6.828, 6.33], [9.397, 4.892, 10.102], [9.418, 8.256, 12.008], [9.995, 9.21, 9.014], [9.627, 8.776, 10.507], [1.421, 1.811, 11.515], [6.322, 9.556, 6.528], [4.019, 7.942, 6.946], [8.679, 4.283, 8.801], [5.255, 5.543, 10.288], [9.784, 6.695, 11.922], [1.177, 5.092, 6.81], [6.14, 9.698, 8.146], [0.122, 8.522, 5.966], [0.788, 1.857, 12.964], [4.744, 5.787, 8.808], [5.435, 4.437, 6.193], [9.903, 0.354, 9.064], [5.893, 5.466, 11.78], [5.652, 0.36, 5.867], [0.051, 3.935, 6.588], [7.288, 2.507, 13.29], [9.838, 3.474, 7.983], [5.691, 2.669, 10.787], [8.956, 8.503, 8.002], [1.354, 0.392, 10.683], [1.168, 1.841, 14.521], [6.355, 2.176, 9.385], [4.578, 7.365, 8.382], [5.369, 8.294, 6.114], [9.338, 4.465, 5.634], [6.27, 8.337, 12.241], [8.583, 6.984, 5.723], [2.973, 9.179, 6.855], [0.459, 2.575, 10.422], [1.333, 9.26, 6.812], [5.412, 1.902, 8.029], [2.986, 2.206, 11.409], [9.041, 8.372, 6.38], [6.269, 8.78, 10.67], [1.845, 1.586, 6.711], [7.49, 5.307, 11.698], [5.596, 4.886, 7.755], [5.926, 2.728, 12.432], [5.988, 10.043, 9.713], [3.397, 1.702, 6.301], [10.128, 9.006, 13.226], [3.217, 5.222, 8.494], [0.969, 8.95, 8.369], [6.674, 5.241, 5.494], [6.427, 7.032, 23.916], [2.62, 8.905, 16.944], [10.384, 5.293, 24.29], [9.508, 3.052, 18.355], [7.892, 8.797, 18.909], [9.16, 1.818, 20.623], [2.326, 8.79, 24.337], [5.13, 8.781, 24.286], [2.644, 3.534, 22.513], [10.425, 3.545, 22.326], [1.22, 8.78, 20.586], [6.465, 1.663, 20.232], [2.326, 5.284, 24.331], [7.9, 0.035, 22.525], [6.426, 0.032, 23.913], [7.572, 8.786, 24.343], [-0.006, 3.365, 20.196], [10.431, 0.036, 22.33], [9.719, 5.246, 20.535], [10.376, 1.797, 24.28], [2.65, 0.034, 22.522], [1.31, 7.179, 18.518], [5.181, 7.026, 22.328], [7.903, 7.039, 22.532], [2.594, 8.753, 19.068], [4.004, 1.853, 20.729], [1.056, -0.358, 18.534], [5.173, 3.531, 22.32], [2.32, 1.788, 24.332], [9.206, 8.738, 20.593], [5.214, 0.053, 20.187], [6.477, 8.899, 20.364], [2.792, 2.055, 19.007], [10.433, 7.05, 22.337], [4.148, 5.314, 20.702], [7.897, 3.54, 22.52], [3.764, 5.283, 22.803], [7.567, 1.786, 24.331], [9.015, 5.289, 22.816], [1.176, 3.538, 23.91], [5.393, 3.621, 20.158], [5.179, 0.028, 22.325], [9.008, 0.038, 18.777], [5.129, 5.277, 24.282], [5.258, 7.03, 20.245], [6.43, -0.068, 18.257], [-0.005, 7.129, 20.076], [0.519, 3.487, 17.036], [5.125, 1.784, 24.279], [9.007, 7.037, 18.679], [4.07, 7.286, 18.57], [1.182, 7.039, 23.92], [1.177, 0.038, 23.914], [6.482, 7.264, 18.471], [3.766, 8.785, 22.808], [7.572, 5.282, 24.341], [9.01, 1.79, 22.806], [4.225, 3.326, 18.629], [10.382, 8.797, 24.301], [3.76, 1.785, 22.802], [1.227, 1.686, 20.333], [0.401, 5.442, 16.569], [3.501, 6.191, 16.182], [8.387, 1.969, 14.894], [8.853, 6.599, 14.797], [6.422, 3.533, 23.908], [0.007, 0.002, 20.221], [9.019, 8.789, 22.82], [2.651, 7.037, 22.525], [7.846, 1.76, 18.774], [2.312, 0.714, 14.858], [1.434, 3.832, 18.852], [0.186, 8.707, 15.965], [5.082, 6.862, 16.917], [6.978, 3.582, 18.715], [5.356, 4.24, 12.695], [7.468, 1.594, 16.614], [1.303, -0.163, 16.587], [9.253, 3.655, 15.603], [9.014, 8.644, 14.904], [3.847, 9.83, 14.144], [10.323, 1.16, 15.268], [6.546, -0.271, 16.305], [6.371, 5.51, 16.77], [3.955, 8.751, 20.682], [7.956, 8.878, 16.746], [1.719, 7.085, 16.21], [1.296, 3.351, 15.054], [5.552, 8.393, 16.012], [5.491, 9.283, 13.257], [3.157, -0.22, 12.433], [3.66, 0.133, 18.855], [6.631, 5.469, 20.201], [7.8, -0.084, 14.751], [4.954, 0.293, 15.539], [7.86, 8.314, 12.611], [10.121, 5.256, 14.6], [7.594, 5.49, 18.424]]}, "run_times": ["melt and quench of 2 cells with the learned potential PET-MAD, 64 runs (170 atoms): 2,002 to 7,638 s each on 4 vCPUs (AMD EPYC, Intel Xeon).", "r²SCAN relaxation, 128 runs (170 atoms): 120 to 1,322 s each on 16 vCPUs (AMD EPYC, Intel Xeon).", "HSE06 single point, 4 runs (170 atoms): 693 to 792 s each on 16 vCPUs (AMD EPYC)."]}